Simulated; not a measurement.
{"formula": "Y2Mg3In3", "space_group": "Pmmm", "property": "electric field gradients and quadrupole couplings", "method": {"name": "r²SCAN", "program": "dft", "known_error": "In our tests on 74 crystals, 83 quadrupole couplings of various elements lay typically 10% from the measured ones, and within 25% four times in five, though small ones can be far off."}, "notes": ["The gradients are for atoms at rest. Vzz is the tensor's principal value of largest size. A coupling is the size of eQVzz/h, for the isotope's tabulated quadrupole moment Q (Stone, IAEA, INDC(NDS)-0833, 2021). A site's number counts its element's sites in the structure's order.", "Spin–orbit coupling is left out, which can move the gradients at and beside In. In our tests it moved some heavy elements' by next to nothing, and Bi's in Bi₂Se₃ by over half."], "caution": "Some of these results are doubtful; see the notes after them.", "values": {"sites": {"Y": {"Vzz_1e21_V_per_m2": 1.74, "asymmetry": 0.38}, "Mg1": {"Vzz_1e21_V_per_m2": 0.75, "asymmetry": 0.34, "isotope": "25Mg", "quadrupole_coupling_size_MHz": 3.59, "highest_NQR_line_MHz": 1.05}, "Mg2": {"Vzz_1e21_V_per_m2": 0.74, "asymmetry": 0.14, "isotope": "25Mg", "quadrupole_coupling_size_MHz": 3.55, "highest_NQR_line_MHz": 1.06}, "In1": {"Vzz_1e21_V_per_m2": 10.2, "asymmetry": 0.31, "Vzz_axis": "along b", "isotope": "115In", "quadrupole_coupling_size_MHz": 191, "highest_NQR_line_MHz": 31.5}, "In2": {"Vzz_1e21_V_per_m2": 13.4, "asymmetry": 0.91, "Vzz_axis": "along b", "isotope": "115In", "quadrupole_coupling_size_MHz": 250, "highest_NQR_line_MHz": 38.8}, "In3": {"Vzz_1e21_V_per_m2": 11.0, "asymmetry": 0.52, "Vzz_axis": "along a", "isotope": "115In", "quadrupole_coupling_size_MHz": 205, "highest_NQR_line_MHz": 33.4}}}, "structure": {"cell": {"a": 4.59, "b": 4.679, "c": 8.991}, "sites": [["Y", "2q", 0, 0, 0.2531], ["Mg", "1e", 0, 0.5, 0], ["Mg", "2t", 0.5, 0.5, 0.2494], ["In", "1b", 0.5, 0, 0], ["In", "1d", 0.5, 0, 0.5], ["In", "1g", 0, 0.5, 0.5]], "relaxed_in": "r²SCAN", "starting_structure": "a calculated one from the Alexandria database"}, "ground_state": {"method": "r²SCAN", "program": "dft", "energy_above_hull_meV_per_atom": 24, "magnetic_order": "none"}, "notes_on_the_results": {"notes": ["By Löwdin's projections, In1's p orbital along the axis of Vzz holds 0.99 electrons, and the two across it 1.05 each on average; In2's p orbital along the axis of Vzz holds 0.72 electrons, and the two across it 0.91 each on average; In3's p orbital along the axis of Vzz holds 0.73 electrons, and the two across it 0.92 each on average. These counts move charge from anions to cations, so they compare only between sites with like neighbours, and to about 0.03 electron. In our tests an imbalance of under 0.2 electron followed the gradient poorly.", "At Y, Mg1 and Mg2, a coarser mesh of k-points may change the gradient by up to a quarter, or by 0.04 × 10²¹ V/m² where it is small.", "Where the asymmetry is near 1, Vzz's sign and axis say little."]}, "run_times": {"this_property": ["r²SCAN single point with electric field gradients, 2 runs (8 atoms): 10 s (1,000 k-points) and 21 s (2,028 k-points) on 16 vCPUs (AMD EPYC).", "r²SCAN single point (8 atoms, 448 k-points): 22 s on 4 vCPUs (AMD EPYC).", "Together these used 9.7 vCPU-minutes."]}}